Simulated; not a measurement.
{"formula": "CdHfBr6", "space_group": "P-31c", "property": "refractive index and optical absorption", "method": {"name": "r²SCAN+rVV10 by independent particles, moved to HSE06's gap, without excitons, local fields, phonons or spin–orbit coupling", "program": "dft", "known_error": "In our tests on 54 crystals with direct gaps over 1.2 eV, it missed the refractive index measured below the gap by 3% on average, while Abbe numbers were about a quarter too high, and absorption near the edge was often only half the measured."}, "notes": ["Local fields would lower the index and the absorption most for light polarised perpendicular to its layers. In our tests on four layered semiconductors, that index less the one within the layers was 0.2 to 0.6 too high, so a large birefringence may be half the real one, and a small one many times too small or of the wrong sign.", "The onsets rest on HSE06's gap, which is too narrow in such halides, and leave out excitons, which lower a real edge and so take back part of that error. In our tests on five, that gap lay from 1.5 eV under the measured edge of absorption to 0.3 above it.", "The remaining notes are on the crystal's structure and ground state.", "The gap of a halide in r²SCAN+rVV10 is typically 25 to 35% too narrow, by our tests.", "With spin–orbit coupling a gap in r²SCAN+rVV10 is usually too narrow, so it needn't be nearer the real one than the gap without."], "caution": "Some of these results are doubtful; see the notes after them.", "structure": {"cell": {"a": 6.757, "c": 12.451}, "sites": [["Cd", "2a", 0, 0, 0.25], ["Hf", "2c", "1/3", "2/3", 0.25], ["Br", "12i", 0.0222, 0.3509, 0.1264]], "relaxed_in": "r²SCAN+rVV10", "starting_structure": "a calculated one, made by putting other elements into a structure from the Materials Project or the Crystallography Open Database and relaxing it with the learned potential PET-OMat"}, "values": {"refractive_index_at_long_wavelengths": 2.03, "electronic_permittivity": 4.1, "refractive_index_at_589_nm": 2.1, "refractive_index_at_589_nm_by_polarisation": {"across c": 2.11, "along c": 2.07}, "birefringence_at_long_wavelengths": 0.033, "birefringence_at_589_nm": 0.042, "abbe_number": 18, "onset_of_direct_absorption_at_1_per_μm_eV": 4.05, "onset_above_band_gap_eV": 0.03, "onset_of_direct_absorption_at_10_per_μm_eV": 4.21, "direct_absorption_at_589_nm_per_μm": 0, "efficiency_of_an_ideal_solar_cell_0.5_μm_thick_by_direct_absorption_percent": 0.0}, "ground_state": {"method": "r²SCAN+rVV10", "program": "dft", "energy_above_hull_meV_per_atom": 0, "magnetic_order": "none"}, "notes_on_the_results": {"notes": ["Every transition is moved up by 0.72 eV, which makes the least direct gap 4.02 eV, as in HSE06. That is also its band gap, to within 0.02 eV.", "The transition across r²SCAN+rVV10's least direct gap, at Γ, is allowed: its Kane energy 2|p|²/m is 1.08 eV, as a mean over polarisations (1.6 across c and 0.12 along c). That is summed over the 3 transitions within about 0.03 eV of the lowest.", "Some polarisation reaches 1 per μm at 4.03 eV, and at 4.14 eV all of them do, a spread of 0.10 eV. By axis, it is first reached at 4.03 eV across c and 4.14 eV along c.", "Up to 11 eV, the mean ε₂, smoothed by 0.1 eV, has peaks of 6.4 at 4.8 eV, 4.0 at 7.2 eV and 7.1 at 8.6 eV.", "Spin–orbit coupling, which is left out, narrows the least direct gap by 0.16 eV, and may move the onsets by as much."]}, "run_times": {"this_property": ["HSE06 single point with band energies (16 atoms, 12 k-points, bands at 6 k-points): 22 s on 16 vCPUs (AMD EPYC).", "r²SCAN+rVV10 single point with independent-particle optics (16 atoms, 48 k-points, 184 bands, k·p interpolation between the k-points): 71 s on 4 vCPUs (Intel Xeon).", "r²SCAN+rVV10 single point with independent-particle optics (16 atoms, 48 k-points, 1 k-point for the optics, 46 empty bands): 34 s on 4 vCPUs (Intel Xeon).", "Together these used 13 vCPU-minutes."]}}